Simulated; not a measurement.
{"formula": "Na2SrCdF6", "space_group": "P2_1/c", "property": "electric field gradients and quadrupole couplings", "method": {"name": "r²SCAN", "program": "dft", "known_error": "In our tests on 74 crystals, 83 quadrupole couplings of various elements lay typically 10% from the measured ones, and within 25% four times in five, though small ones can be far off."}, "notes": ["The gradients are for atoms at rest. Vzz is the tensor's principal value of largest size. A coupling is the size of eQVzz/h, for the isotope's tabulated quadrupole moment Q (Stone, IAEA, INDC(NDS)-0833, 2021). A site's number counts its element's sites in the structure's order.", "The remaining notes are on the crystal's structure and ground state.", "The gap of a halide in r²SCAN is typically 25 to 35% too narrow, by our tests."], "caution": "Some of these results are doubtful; see the notes after them.", "structure": {"cell": {"a": 5.861, "b": 6.118, "c": 10.173, "beta": 124.24}, "sites": [["Na", "4e", 0.2274, 0.0435, 0.7233], ["Sr", "2a", 0, 0, 0], ["Cd", "2d", 0.5, 0, 0.5], ["F", "4e", 0.1291, 0.1569, 0.4574], ["F", "4e", 0.2324, 0.6956, 0.4004], ["F", "4e", 0.4017, 0.1055, 0.2618]], "relaxed_in": "r²SCAN", "starting_structure": "a calculated one from the Alexandria database"}, "values": {"sites": {"Na": {"Vzz_1e21_V_per_m2": -1.04, "asymmetry": 0.4, "Vzz_axis": "at 37° to its shortest bond (to F)", "isotope": "23Na", "quadrupole_coupling_size_MHz": 2.61, "highest_NQR_line_MHz": 1.34}, "Sr": {"Vzz_1e21_V_per_m2": -7.75, "asymmetry": 0.89, "isotope": "87Sr", "quadrupole_coupling_size_MHz": 57.2, "highest_NQR_line_MHz": 8.88}, "Cd": {"Vzz_1e21_V_per_m2": -4.3, "asymmetry": 0.6}, "F1": {"Vzz_1e21_V_per_m2": 4.69, "asymmetry": 0.08}, "F2": {"Vzz_1e21_V_per_m2": 3.93, "asymmetry": 0.17}, "F3": {"Vzz_1e21_V_per_m2": 3.3, "asymmetry": 0.14}}}, "ground_state": {"method": "r²SCAN", "program": "dft", "energy_above_hull_meV_per_atom": 79, "magnetic_order": "none"}, "notes_on_the_results": {"notes": ["Where the asymmetry is near 1, Vzz's sign and axis say little."]}, "run_times": {"this_property": ["r²SCAN single point with electric field gradients (20 atoms, 126 k-points): 6 s on 16 vCPUs (AMD EPYC)."]}}